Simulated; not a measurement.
{"formula": "Tb3In5S12", "space_group": "P2_1/m", "property": "effective masses", "method": {"name": "r²SCAN without spin–orbit coupling or phonons, as the bare bands' conductivity masses, averaged over each edge's carriers at 300 K", "program": "Our DFT code and BoltzTraP2 26.3.1", "known_error": "We have no test with 4f electrons in the core, and in our tests against HSE06 with spin–orbit coupling, r²SCAN's mean masses were 8% off for the electrons of 12 semiconductors and 13% off for the holes of nine, which were mostly too light."}, "notes": ["A carrier's mass is the harmonic mean over directions.", "The distance to the next band is the least at one k-point, among the states within 0.1 eV of the edge.", "Spin–orbit coupling on its heavy atoms can change the masses markedly.", "Real 4f levels, which are left out, can lie within the gap, and then take the place of a band edge.", "Coordinates of k are in the reciprocal axes of the conventional cell.", "The remaining notes are on the crystal's structure and ground state.", "Tb is calculated as trivalent, with its 4f electrons held in the core, so their moment and levels are left out. Its PAW file is pslibrary's, regenerated with an added f projector that was set by agreement with VASP.", "The gap in r²SCAN is typically 20 to 30% too narrow, by our tests."], "caution": "Some of these results are doubtful; see the notes after them.", "values": {"electron_mass_mₑ": 0.85, "electron_masses_by_direction_mₑ": {"along b": 0.53, "along [10−1]": 0.67, "at 26° from the normal to the bc plane": 6.9}, "electron_density_of_states_mass_mₑ": 1.3, "effective_density_of_conduction_states_at_300_K_per_cm3": 3.6e+19, "conduction_bottom_at": "zone-boundary point k = (0, 0, 0.5)", "distance_to_the_next_conduction_band_eV": 0.03, "hole_mass_mₑ": 2.9, "hole_masses_by_direction_mₑ": {"along b": 1.2, "at 20° from [101]": 11, "at 16° from [10−1]": 13}, "hole_density_of_states_mass_mₑ": 4.9, "effective_density_of_valence_states_at_300_K_per_cm3": 2.7e+20, "valence_top_at": "near k = (0, 0.14, 0.5)", "distance_to_the_next_valence_band_eV": 0.03}, "structure": {"cell": {"a": 10.963, "b": 3.893, "c": 21.336, "beta": 96.05}, "sites": [["Tb", "2e", 0.0288, 0.25, 0.412], ["Tb", "2e", 0.7131, 0.25, 0.7148], ["Tb", "2e", 0.914, 0.25, 0.2348], ["In", "2e", 0.2399, 0.25, 0.9413], ["In", "2e", 0.3512, 0.25, 0.6667], ["In", "2e", 0.5443, 0.25, 0.1744], ["In", "2e", 0.6506, 0.25, 0.527], ["In", "2e", 0.8339, 0.25, 0.8859], ["S", "2e", 0.0603, 0.25, 0.8596], ["S", "2e", 0.1354, 0.25, 0.038], ["S", "2e", 0.1643, 0.25, 0.2103], ["S", "2e", 0.2789, 0.25, 0.3876], ["S", "2e", 0.2919, 0.25, 0.7828], ["S", "2e", 0.4215, 0.25, 0.5526], ["S", "2e", 0.4866, 0.25, 0.2901], ["S", "2e", 0.6074, 0.25, 0.8422], ["S", "2e", 0.6205, 0.25, 0.0623], ["S", "2e", 0.7979, 0.25, 0.349], ["S", "2e", 0.8752, 0.25, 0.5085], ["S", "2e", 0.9635, 0.25, 0.6843]], "relaxed_in": "r²SCAN", "starting_structure": "a measured one from the Crystallography Open Database"}, "ground_state": {"method": "r²SCAN", "program": "our DFT code", "energy_above_hull_meV_per_atom": 6, "magnetic_order_without_4f_moments": "none"}, "notes_on_the_results": {"notes": ["HSE06 puts the conduction bottom at Γ, so the electrons' masses may differ from these."]}, "run_times": {"this_property": ["Our DFT code, r²SCAN single point with band energies, 7 runs (40 atoms, 12 k-points): from 12 s (bands at 1 k-point) to 1.8 min (bands at 320 k-points) on 16 vCPUs (AMD EPYC), summing to 6.6 min.", "BoltzTraP2, band interpolation and Boltzmann transport (40 atoms, 14 bands, 347 irreducible k-points): 12 s on 4 vCPUs (Intel Xeon).", "Together these used 1.8 vCPU-hours."]}}